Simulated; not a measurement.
{"formula": "C20H26MnN4O12S2", "space_group": "P-1", "property": "surface energy and band edges", "of": {"face": "(1 1 1)", "terminations": ["H4O (out of CH5O2), with 2 H (out of H3O) at 0.31 Å and 2 C at 0.61 Å beneath it as cut", "HO (out of H3O), with CHO (out of CH5O2) at 0.46 Å and H at 0.67 Å beneath it as cut"]}, "method": {"name": "r²SCAN+rVV10 on a slab", "program": "dft"}, "notes": ["The cut isn't flat, but goes round some atoms.", "The cut breaks 0.9 Mn–O (2.15 Å) bonds per nm², besides 3.7 H···O (1.70 to 1.87 Å) hydrogen bonds, for the two new faces together.", "The slab's two sides differ, so its energy and stress are their means, and any pair of numbers is in the order of the terminations.", "The slab is bare and stoichiometric. A learned potential (PET-OMat) chose its cut.", "The remaining notes are on the crystal's structure and ground state.", "Without a U, the gap in r²SCAN+rVV10 of a compound with moments on an open d shell can be several times too narrow.", "r²SCAN+rVV10 can choose the wrong magnetic order, or give one to a crystal that really has none."], "caution": "Some of these results are doubtful; see the notes after them.", "values": {"mean_surface_energy_J_per_m2": null, "ionisation_energy_eV": null, "electron_affinity_eV": null}, "structure": {"cell": {"a": 6.768, "b": 9.286, "c": 9.921, "alpha": 74.83, "beta": 89.73, "gamma": 76.76}, "sites": [["N", "2i", 0.0319, 0.8006, 0.199], ["N", "2i", 0.4138, 0.3769, 0.8531], ["H", "2i", 0.0147, 0.0572, 0.6683], ["H", "2i", 0.0389, 0.2547, 0.4584], ["H", "2i", 0.072, 0.4206, 0.2907], ["H", "2i", 0.0835, 0.6355, 0.0897], ["H", "2i", 0.1004, 0.8387, 0.819], ["H", "2i", 0.2383, 0.0178, 0.4441], ["H", "2i", 0.3086, 0.8829, 0.8403], ["H", "2i", 0.3475, 0.603, 0.8606], ["H", "2i", 0.3709, 0.963, 0.5859], ["H", "2i", 0.3776, 0.3427, 0.9595], ["H", "2i", 0.4031, 0.7015, 0.6099], ["H", "2i", 0.4538, 0.7714, 0.4133], ["H", "2i", 0.4789, 0.1533, 0.8376], ["Mn", "1a", 0, 0, 0], ["C", "2i", 0.0004, 0.8265, 0.3251], ["C", "2i", 0.0081, 0.562, 0.4374], ["C", "2i", 0.0131, 0.287, 0.5554], ["C", "2i", 0.0474, 0.5343, 0.3065], ["C", "2i", 0.0562, 0.6553, 0.1919], ["C", "2i", 0.3922, 0.5271, 0.7939], ["C", "2i", 0.4258, 0.579, 0.6547], ["C", "2i", 0.4668, 0.272, 0.7811], ["C", "2i", 0.4821, 0.4735, 0.5751], ["C", "2i", 0.5019, 0.3173, 0.641], ["O", "2i", 0.1295, 0.1538, 0.2739], ["O", "2i", 0.194, 0.8479, 0.8901], ["O", "2i", 0.2439, 0.0869, 0.0601], ["O", "2i", 0.2798, 0.9337, 0.5283], ["O", "2i", 0.3024, 0.3166, 0.109], ["O", "2i", 0.4892, 0.0644, 0.2443], ["S", "2i", 0.2912, 0.1556, 0.1725]], "relaxed_in": "r²SCAN+rVV10", "starting_structure": "a measured one from the Crystallography Open Database", "slab": {"atoms": 195, "thickness_A": 16.2, "surface_cell": {"a": 10.16, "b": 11.98, "gamma": 63.0}}}, "ground_state": {"method": "r²SCAN+rVV10", "program": "dft", "energy_above_hull_meV_per_atom": 169, "magnetic_order": "ferromagnetic", "kind_of_order_is_decided_in_this_method": false}, "notes_on_the_results": {"notes": ["As cut, the slab seems to have an electric field inside, from a polar cut or from charge that passes between its sides, and it wasn't relaxed. Another termination of this face needn't have one. Such a field tilts a slab's levels, and makes its energy depend on its thickness. So its figures are unreliable, and none is given as a value.", "The remaining notes are on the crystal's structure and ground state.", "The magnetic order is undecided, since the lowest states are too close to rank with confidence."], "on_the_method": {"known_error": "None applies, since it gives no value."}}, "run_times": {"this_property": ["The learned potential PET-OMat, first guess at the structure, which DFT may not use (65 atoms): 29 s on 4 vCPUs (AMD EPYC).", "The learned potential PET-OMat, screening and relaxations of candidate slabs, 7 runs: from 9 s (at most 96 atoms) to 17 min (at most 200 atoms, 12 faces) on 16 vCPUs, summing to 46 min.", "r²SCAN+rVV10 relaxation in a fixed cell, 6 runs (spin-polarised, cell with vacuum): from 4.6 min (195 atoms, 8 k-points, 12 steps) to 50 min (325 atoms, 6 k-points, 21 steps) on 16 vCPUs, summing to 1.8 h.", "r²SCAN+rVV10 single point, 22 runs (spin-polarised): from 37 s (65 atoms, 63 k-points) to 15 min (195 atoms, 36 k-points, cell with vacuum) on 16 vCPUs, summing to 2.0 h.", "r²SCAN+rVV10 single point with band energies, 5 runs (spin-polarised): from 11 s (65 atoms, 12 k-points, bands at 1 k-point) to 18 min (325 atoms, 9 k-points, bands at 14 k-points, cell with vacuum) on 16 vCPUs, summing to 33 min.", "HSE06 single point with band energies (65 atoms, 12 k-points, bands at 2 k-points, spin-polarised): 51 s on 16 vCPUs (AMD EPYC).", "HSE06 single point, 2 runs (spin-polarised, cell with vacuum): 5.5 min (130 atoms, 6 k-points) and 12 min (195 atoms, 4 k-points) on 16 vCPUs (AMD EPYC).", "Together these used 86 vCPU-hours.", "These runs were for 6 cuts of its faces together."]}}